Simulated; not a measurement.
{"series": "on AlN(10-10), with one NH₂ on each top Al and one H on each top N: first AlMe₂(OiPr) monomer binds at N–H and loses Me as CH₄; and in this step the radical R takes a hydrogen from the grafted group's Me", "what_changes": "the radical R", "about": "These values are gathered from the members' own records, and the series may have further members that aren't given here. A pair of members is compared in the methods that have both. The methods disagree on it if two put it in opposite orders, each by more than any stated margin, and it's otherwise too close to tell if one is within that margin. Signs are counted likewise. A percentage is null where the mean size is within the margin. Agreement between methods doesn't show that they're right.", "quantities": [{"quantity": "the barrier from the lowest earlier minimum on the surface to the saddle, in eV", "methods_and_checks": ["Plane-wave PAW DFT on slabs in VASP 6.6.1, with no zero-point terms. A learned potential proposed the structures, r²SCAN+rVV10 converged them, and any other method is a single point on those. This sort of step hasn't been checked against measurements. Where 17 of our saddles' energies from the gas were set against experiments, mostly for small molecules on silicon and metals, r²SCAN+rVV10 was off by 0.38 eV on average (70% of their mean size), and too low in 16. On the same structures the error was 0.30 eV (55%) in rev-vdW-DF2, 0.28 eV (51%) in RPBE. These checks, and any counts of repeated searches, are from calculations in our DFT code, another code. On our DFT code's structures for 81 cases, VASP's barriers and energies differed from that code's by a mean 0.016 eV in r²SCAN+rVV10 (1.4% of their mean size), by 0.009 eV or less in HSE06-D3(BJ) and RPBE (under 1%), and by 0.031 eV in rev-vdW-DF2 (3%). In the 38 quickest of 64 cases that were repeated whole, r²SCAN+rVV10's values differed by a median 0.013 eV (1%). But three of those searches ended with another path or site, and had values up to fourfold, or 1.5 eV, apart. RPBE has no dispersion term, so can put a state that dispersion binds, as it does a large adsorbed molecule, far too high. The methods' agreement is therefore also counted without it."], "members": [{"member": "N", "note": "Its radical was aimed by rule, with no wider search.", "r²SCAN+rVV10": 0.76, "HSE06-D3(BJ)": 0.8, "rev-vdW-DF2": 0.72, "RPBE": 0.62}, {"member": "NH₂", "note": "Its radical was aimed by rule, with no wider search. Its adsorption energy and barrier count from a deeper well that another case found, whereas most aimed steps' count from their own path's start.", "r²SCAN+rVV10": 0.36, "HSE06-D3(BJ)": 0.39, "rev-vdW-DF2": 0.27, "RPBE": 0.16}], "agreement": {"margin": 0.03, "all methods but RPBE": {"on_each_member's_sign": {"agree": 2, "disagree": 0}, "on_each_pair's_order": {"agree": 1, "disagree": 0}}, "all methods": {"on_each_member's_sign": {"agree": 2, "disagree": 0}, "on_each_pair's_order": {"agree": 1, "disagree": 0}}, "HSE06-D3(BJ) against r²SCAN+rVV10": {"on_each_member's_sign": {"agree": 2, "disagree": 0}, "on_each_pair's_order": {"agree": 1, "disagree": 0}, "mean_difference": 0.035, "mean_absolute_difference_as_percent_of_the_mean_size": 6.3, "mean_absolute_difference_in_changes_between_members_as_percent_of_their_mean_size": 2.5}, "rev-vdW-DF2 against r²SCAN+rVV10": {"on_each_member's_sign": {"agree": 2, "disagree": 0}, "on_each_pair's_order": {"agree": 1, "disagree": 0}, "mean_difference": -0.065, "mean_absolute_difference_as_percent_of_the_mean_size": 11.6, "mean_absolute_difference_in_changes_between_members_as_percent_of_their_mean_size": 12.5}, "RPBE against r²SCAN+rVV10": {"on_each_member's_sign": {"agree": 2, "disagree": 0}, "on_each_pair's_order": {"agree": 1, "disagree": 0}, "mean_difference": -0.17, "mean_absolute_difference_as_percent_of_the_mean_size": 30.4, "mean_absolute_difference_in_changes_between_members_as_percent_of_their_mean_size": 15.0}}}, {"quantity": "the largest rise on the whole way from the reactants to the products, any desorption included, in eV", "methods_and_checks": ["Plane-wave PAW DFT on slabs in VASP 6.6.1, with no zero-point terms. A learned potential proposed the structures, r²SCAN+rVV10 converged them, and any other method is a single point on those. This sort of step hasn't been checked against measurements. Where 17 of our saddles' energies from the gas were set against experiments, mostly for small molecules on silicon and metals, r²SCAN+rVV10 was off by 0.38 eV on average (70% of their mean size), and too low in 16. On the same structures the error was 0.30 eV (55%) in rev-vdW-DF2, 0.28 eV (51%) in RPBE. These checks, and any counts of repeated searches, are from calculations in our DFT code, another code. On our DFT code's structures for 81 cases, VASP's barriers and energies differed from that code's by a mean 0.016 eV in r²SCAN+rVV10 (1.4% of their mean size), by 0.009 eV or less in HSE06-D3(BJ) and RPBE (under 1%), and by 0.031 eV in rev-vdW-DF2 (3%). In the 38 quickest of 64 cases that were repeated whole, r²SCAN+rVV10's values differed by a median 0.013 eV (1%). But three of those searches ended with another path or site, and had values up to fourfold, or 1.5 eV, apart. RPBE has no dispersion term, so can put a state that dispersion binds, as it does a large adsorbed molecule, far too high. The methods' agreement is therefore also counted without it."], "members": [{"member": "N", "note": "Its radical was aimed by rule, with no wider search.", "r²SCAN+rVV10": 0.87, "HSE06-D3(BJ)": 0.82, "rev-vdW-DF2": 0.92, "RPBE": 0.66}, {"member": "NH₂", "note": "Its radical was aimed by rule, with no wider search. Its adsorption energy and barrier count from a deeper well that another case found, whereas most aimed steps' count from their own path's start.", "r²SCAN+rVV10": 0.36, "HSE06-D3(BJ)": 0.39, "rev-vdW-DF2": 0.27, "RPBE": 0.16}], "agreement": {"margin": 0.03, "all methods but RPBE": {"on_each_member's_sign": {"agree": 2, "disagree": 0}, "on_each_pair's_order": {"agree": 1, "disagree": 0}}, "all methods": {"on_each_member's_sign": {"agree": 2, "disagree": 0}, "on_each_pair's_order": {"agree": 1, "disagree": 0}}, "HSE06-D3(BJ) against r²SCAN+rVV10": {"on_each_member's_sign": {"agree": 2, "disagree": 0}, "on_each_pair's_order": {"agree": 1, "disagree": 0}, "mean_difference": -0.01, "mean_absolute_difference_as_percent_of_the_mean_size": 6.5, "mean_absolute_difference_in_changes_between_members_as_percent_of_their_mean_size": 15.7}, "rev-vdW-DF2 against r²SCAN+rVV10": {"on_each_member's_sign": {"agree": 2, "disagree": 0}, "on_each_pair's_order": {"agree": 1, "disagree": 0}, "mean_difference": -0.02, "mean_absolute_difference_as_percent_of_the_mean_size": 11.4, "mean_absolute_difference_in_changes_between_members_as_percent_of_their_mean_size": 27.5}, "RPBE against r²SCAN+rVV10": {"on_each_member's_sign": {"agree": 2, "disagree": 0}, "on_each_pair's_order": {"agree": 1, "disagree": 0}, "mean_difference": -0.205, "mean_absolute_difference_as_percent_of_the_mean_size": 33.3, "mean_absolute_difference_in_changes_between_members_as_percent_of_their_mean_size": 2.0}}}, {"quantity": "the saddle's energy from the gas, in eV", "methods_and_checks": ["Plane-wave PAW DFT on slabs in VASP 6.6.1, with no zero-point terms. A learned potential proposed the structures, r²SCAN+rVV10 converged them, and any other method is a single point on those. This sort of step hasn't been checked against measurements. Where 17 of our saddles' energies from the gas were set against experiments, mostly for small molecules on silicon and metals, r²SCAN+rVV10 was off by 0.38 eV on average (70% of their mean size), and too low in 16. On the same structures the error was 0.30 eV (55%) in rev-vdW-DF2, 0.28 eV (51%) in RPBE. These checks, and any counts of repeated searches, are from calculations in our DFT code, another code. On our DFT code's structures for 81 cases, VASP's barriers and energies differed from that code's by a mean 0.016 eV in r²SCAN+rVV10 (1.4% of their mean size), by 0.009 eV or less in HSE06-D3(BJ) and RPBE (under 1%), and by 0.031 eV in rev-vdW-DF2 (3%). In the 38 quickest of 64 cases that were repeated whole, r²SCAN+rVV10's values differed by a median 0.013 eV (1%). But three of those searches ended with another path or site, and had values up to fourfold, or 1.5 eV, apart. RPBE has no dispersion term, so can put a state that dispersion binds, as it does a large adsorbed molecule, far too high. The methods' agreement is therefore also counted without it."], "members": [{"member": "N", "note": "Its radical was aimed by rule, with no wider search.", "r²SCAN+rVV10": 0.57, "HSE06-D3(BJ)": 0.67, "rev-vdW-DF2": 0.47, "RPBE": 0.66}, {"member": "NH₂", "note": "Its radical was aimed by rule, with no wider search. Its adsorption energy and barrier count from a deeper well that another case found, whereas most aimed steps' count from their own path's start.", "r²SCAN+rVV10": -0.06, "HSE06-D3(BJ)": 0.03, "rev-vdW-DF2": -0.19, "RPBE": 0.17}], "agreement": {"margin": 0.03, "all methods but RPBE": {"on_each_member's_sign": {"agree": 1, "disagree": 0, "too_close_to_tell": 1}, "on_each_pair's_order": {"agree": 1, "disagree": 0}}, "all methods": {"on_each_member's_sign": {"agree": 1, "disagree": 1}, "on_each_pair's_order": {"agree": 1, "disagree": 0}}, "HSE06-D3(BJ) against r²SCAN+rVV10": {"on_each_member's_sign": {"agree": 1, "disagree": 0, "too_close_to_tell": 1}, "on_each_pair's_order": {"agree": 1, "disagree": 0}, "mean_difference": 0.095, "mean_absolute_difference_as_percent_of_the_mean_size": 30.2, "mean_absolute_difference_in_changes_between_members_as_percent_of_their_mean_size": 1.6}, "rev-vdW-DF2 against r²SCAN+rVV10": {"on_each_member's_sign": {"agree": 2, "disagree": 0}, "on_each_pair's_order": {"agree": 1, "disagree": 0}, "mean_difference": -0.115, "mean_absolute_difference_as_percent_of_the_mean_size": 36.5, "mean_absolute_difference_in_changes_between_members_as_percent_of_their_mean_size": 4.8}, "RPBE against r²SCAN+rVV10": {"on_each_member's_sign": {"agree": 1, "disagree": 1}, "on_each_pair's_order": {"agree": 1, "disagree": 0}, "mean_difference": 0.16, "mean_absolute_difference_as_percent_of_the_mean_size": 50.8, "mean_absolute_difference_in_changes_between_members_as_percent_of_their_mean_size": 22.2}}}, {"quantity": "the adsorption energy, in eV", "methods_and_checks": ["Plane-wave PAW DFT on slabs in VASP 6.6.1, with no zero-point terms. A learned potential proposed the structures, r²SCAN+rVV10 converged them, and any other method is a single point on those. This sort of step hasn't been checked against measurements. Where 17 of our saddles' energies from the gas were set against experiments, mostly for small molecules on silicon and metals, r²SCAN+rVV10 was off by 0.38 eV on average (70% of their mean size), and too low in 16. On the same structures the error was 0.30 eV (55%) in rev-vdW-DF2, 0.28 eV (51%) in RPBE. These checks, and any counts of repeated searches, are from calculations in our DFT code, another code. On our DFT code's structures for 81 cases, VASP's barriers and energies differed from that code's by a mean 0.016 eV in r²SCAN+rVV10 (1.4% of their mean size), by 0.009 eV or less in HSE06-D3(BJ) and RPBE (under 1%), and by 0.031 eV in rev-vdW-DF2 (3%). In the 38 quickest of 64 cases that were repeated whole, r²SCAN+rVV10's values differed by a median 0.013 eV (1%). But three of those searches ended with another path or site, and had values up to fourfold, or 1.5 eV, apart. RPBE has no dispersion term, so can put a state that dispersion binds, as it does a large adsorbed molecule, far too high. The methods' agreement is therefore also counted without it."], "members": [{"member": "N", "note": "Its radical was aimed by rule, with no wider search.", "r²SCAN+rVV10": -0.19, "HSE06-D3(BJ)": -0.12, "rev-vdW-DF2": -0.24, "RPBE": 0.04}, {"member": "NH₂", "note": "Its radical was aimed by rule, with no wider search. Its adsorption energy and barrier count from a deeper well that another case found, whereas most aimed steps' count from their own path's start.", "r²SCAN+rVV10": -0.42, "HSE06-D3(BJ)": -0.36, "rev-vdW-DF2": -0.45, "RPBE": 0.02}], "agreement": {"margin": 0.03, "all methods but RPBE": {"on_each_member's_sign": {"agree": 2, "disagree": 0}, "on_each_pair's_order": {"agree": 1, "disagree": 0}}, "all methods": {"on_each_member's_sign": {"agree": 0, "disagree": 1, "too_close_to_tell": 1}, "on_each_pair's_order": {"agree": 0, "disagree": 0, "too_close_to_tell": 1}}, "HSE06-D3(BJ) against r²SCAN+rVV10": {"on_each_member's_sign": {"agree": 2, "disagree": 0}, "on_each_pair's_order": {"agree": 1, "disagree": 0}, "mean_difference": 0.065, "mean_absolute_difference_as_percent_of_the_mean_size": 21.3, "mean_absolute_difference_in_changes_between_members_as_percent_of_their_mean_size": 4.3}, "rev-vdW-DF2 against r²SCAN+rVV10": {"on_each_member's_sign": {"agree": 2, "disagree": 0}, "on_each_pair's_order": {"agree": 1, "disagree": 0}, "mean_difference": -0.04, "mean_absolute_difference_as_percent_of_the_mean_size": 13.1, "mean_absolute_difference_in_changes_between_members_as_percent_of_their_mean_size": 8.7}, "RPBE against r²SCAN+rVV10": {"on_each_member's_sign": {"agree": 0, "disagree": 1, "too_close_to_tell": 1}, "on_each_pair's_order": {"agree": 0, "disagree": 0, "too_close_to_tell": 1}, "mean_difference": 0.335, "mean_absolute_difference_as_percent_of_the_mean_size": 109.8, "mean_absolute_difference_in_changes_between_members_as_percent_of_their_mean_size": 91.3}}}, {"quantity": "the reaction energy, in eV", "methods_and_checks": ["Plane-wave PAW DFT on slabs in VASP 6.6.1, with no zero-point terms. A learned potential proposed the structures, r²SCAN+rVV10 converged them, and any other method is a single point on those. This sort of step hasn't been checked against measurements. Where 17 of our saddles' energies from the gas were set against experiments, mostly for small molecules on silicon and metals, r²SCAN+rVV10 was off by 0.38 eV on average (70% of their mean size), and too low in 16. On the same structures the error was 0.30 eV (55%) in rev-vdW-DF2, 0.28 eV (51%) in RPBE. These checks, and any counts of repeated searches, are from calculations in our DFT code, another code. On our DFT code's structures for 81 cases, VASP's barriers and energies differed from that code's by a mean 0.016 eV in r²SCAN+rVV10 (1.4% of their mean size), by 0.009 eV or less in HSE06-D3(BJ) and RPBE (under 1%), and by 0.031 eV in rev-vdW-DF2 (3%). In the 38 quickest of 64 cases that were repeated whole, r²SCAN+rVV10's values differed by a median 0.013 eV (1%). But three of those searches ended with another path or site, and had values up to fourfold, or 1.5 eV, apart. RPBE has no dispersion term, so can put a state that dispersion binds, as it does a large adsorbed molecule, far too high. The methods' agreement is therefore also counted without it."], "members": [{"member": "N", "note": "Its radical was aimed by rule, with no wider search.", "r²SCAN+rVV10": 0.69, "HSE06-D3(BJ)": 0.69, "rev-vdW-DF2": 0.67, "RPBE": 0.51}, {"member": "NH₂", "note": "Its radical was aimed by rule, with no wider search. Its adsorption energy and barrier count from a deeper well that another case found, whereas most aimed steps' count from their own path's start.", "r²SCAN+rVV10": -0.46, "HSE06-D3(BJ)": -0.46, "rev-vdW-DF2": -0.51, "RPBE": -0.5}], "agreement": {"margin": 0.03, "all methods but RPBE": {"on_each_member's_sign": {"agree": 2, "disagree": 0}, "on_each_pair's_order": {"agree": 1, "disagree": 0}}, "all methods": {"on_each_member's_sign": {"agree": 2, "disagree": 0}, "on_each_pair's_order": {"agree": 1, "disagree": 0}}, "HSE06-D3(BJ) against r²SCAN+rVV10": {"on_each_member's_sign": {"agree": 2, "disagree": 0}, "on_each_pair's_order": {"agree": 1, "disagree": 0}, "mean_difference": 0.0, "mean_absolute_difference_as_percent_of_the_mean_size": 0.0, "mean_absolute_difference_in_changes_between_members_as_percent_of_their_mean_size": 0.0}, "rev-vdW-DF2 against r²SCAN+rVV10": {"on_each_member's_sign": {"agree": 2, "disagree": 0}, "on_each_pair's_order": {"agree": 1, "disagree": 0}, "mean_difference": -0.035, "mean_absolute_difference_as_percent_of_the_mean_size": 6.1, "mean_absolute_difference_in_changes_between_members_as_percent_of_their_mean_size": 2.6}, "RPBE against r²SCAN+rVV10": {"on_each_member's_sign": {"agree": 2, "disagree": 0}, "on_each_pair's_order": {"agree": 1, "disagree": 0}, "mean_difference": -0.11, "mean_absolute_difference_as_percent_of_the_mean_size": 19.1, "mean_absolute_difference_in_changes_between_members_as_percent_of_their_mean_size": 12.2}}}]}